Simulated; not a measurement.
{"material": "amorphous Hf₀.₈Al₀.₂O₁.₉ on monolayer WSe₂", "family": "amorphous insulators on monolayer channels", "design": {"channel": "WSe2", "host": "Hf", "guest": "Al", "share": 0.2, "nitrogen": 0}, "what": "one periodic stack of amorphous Hf₀.₈Al₀.₂O₁.₉ and monolayer WSe₂, with two interfaces", "formula": "Al8Hf32W12H8O80Se24", "method": "A stack is periodic, with one perfect trigonal prismatic sheet of 12 formula units between the two faces of a film of the insulator. The film was melted and quenched alone by the learned potential PET-MAD, with every mass set to 25 u, and four hydrogens on each face, which extra anions balance (two H₂O in an oxide). Restraints kept it within 21 Å, the anions apart, and each hydrogen on an anion near its face. That potential, with D3's dispersion, laid the sheet on the film and set the stack's height. Then r²SCAN+rVV10 relaxed its atoms for up to about eight steps at Γ, and r²SCAN at one other k-point lined up the sheet and the film's middle by the potentials at their atoms. The insulator's edges are medians over 6 cells of the glass alone, which PET-MAD quenched and r²SCAN relaxed. They are from PBE0 with 1/ε∞ of exact exchange, in one snapshot of PET-MAD's zero-point and 300 K vibrations. The sheet is cut from the 2H crystal, as r²SCAN+rVV10 relaxes that. Its edges are the free sheet's in HSE06, each moved as spin–orbit coupling moves r²SCAN's. The code is our DFT code, but for the crystal, the spin–orbit shifts and the glass's ε∞, which are VASP's.", "check_against_measurements": {"summary": "This method failed its check, against 20 barriers for holes by photoemission on MoS₂ and WS₂ of one or more layers. A change of insulator was 1.31 eV off (root mean square), where 0.5 was allowed and predicting no change gives 1.28. The values were 1.0 eV off, and the worst, one each of TiO₂ and ZnO, 2.5 eV. Three changes of channel on silica were 0.95 eV off, against 0.57. Six conduction edges by internal photoemission were from 0.4 eV too low to 1.4 eV too high. These figures are from before hydrogen was tethered to the anions in the melt. The channel's gap, which the barrier for electrons subtracts, is unchecked, as are the density, the permittivity and the bonds.", "properties": {}}, "caveats": ["The barriers rest on the dipoles of the film's faces, which the potential and the assumed amount of hydrogen set, and the standard errors leave that out. The potential feels no long-range field, and nothing keeps a film unpolarised. So a stack's barriers are for the film's middle, between faces whose own can differ by 2 eV. An insulator that is grown on a sheet may meet it quite differently, and its screening of the sheet's gap isn't included.", "A stack has a gap if r²SCAN gives it over 0.3 eV at its one k-point. The others are averaged in, and the mean is unsound if they are the majority.", "By our own rule, a cell is partly crystallised if its cations' strongest Bragg peak is over half a perfect crystal's. Glassy ones have 0.15 to 0.4 of it, and some lie between.", "The hybrid's gaps of these glasses can miss those of real films by about 2 eV either way. Silica's is 9.9 eV against a measured 8.9 (Afanas'ev and Stesmans, 2000).", "The quick quench leaves defects in some films, such as molecules of water, or silicon with under four anions."], "this_stack": {"electron_barrier_ev": 1.611, "hole_barrier_ev": 3.016, "r2scan_gap_at_one_k_point_ev": 2.278}, "mean_of_all_stacks": {"electron_barrier_ev": 1.504, "hole_barrier_ev": 3.123, "percent_with_a_gap": 100.0}, "partly_crystallised": false, "strongest_bragg_peak_of_the_cations": 0.436, "closest_pair_across_without_hydrogen": {"atoms": "Se–O", "angstrom": 2.92}, "hydrogens_on_no_anion": 0, "oxygens_with_two_or_more_hydrogens": 0, "quench_ps": 15.0, "structure_from_learned_potential": {"lattice_angstrom": [[11.424, 0.0, 0.0], [-5.712, 9.894, 0.0], [0.0, 0.0, 24.262]], "sites_fractional": [["W", 0.1694, 0.6723, 0.0553], ["Se", 0.837, 0.3398, 0.9862], ["Se", 0.8364, 0.3395, 0.1234], ["W", 0.3365, 0.0066, 0.0546], ["Se", 0.0037, 0.6735, 0.9867], ["Se", 0.0033, 0.6728, 0.1239], ["W", 0.1693, 0.1725, 0.0553], ["Se", 0.8366, 0.8393, 0.9862], ["Se", 0.8359, 0.8391, 0.1241], ["W", 0.3372, 0.5054, 0.0549], ["Se", 0.003, 0.1722, 0.9864], ["Se", 0.0026, 0.1726, 0.1237], ["W", 0.5046, 0.839, 0.0551], ["Se", 0.17, 0.5056, 0.9867], ["Se", 0.17, 0.5056, 0.1233], ["W", 0.5036, 0.3396, 0.0546], ["Se", 0.1683, 0.0059, 0.9871], ["Se", 0.1702, 0.006, 0.1237], ["W", 0.6703, 0.6726, 0.0549], ["Se", 0.3361, 0.3386, 0.9863], ["Se", 0.3371, 0.3391, 0.1234], ["W", 0.8364, 0.0055, 0.0551], ["Se", 0.5035, 0.6721, 0.9862], ["Se", 0.5032, 0.6721, 0.1236], ["W", 0.6706, 0.1729, 0.0546], ["Se", 0.3372, 0.8377, 0.9875], ["Se", 0.3374, 0.8409, 0.1225], ["W", 0.8367, 0.5063, 0.0549], ["Se", 0.5037, 0.1729, 0.9862], ["Se", 0.5034, 0.1727, 0.1231], ["W", 0.0023, 0.8393, 0.0554], ["Se", 0.6704, 0.5064, 0.986], ["Se", 0.67, 0.5058, 0.1234], ["W", 0.0025, 0.3388, 0.0549], ["Se", 0.6701, 0.0052, 0.9861], ["Se", 0.6701, 0.0066, 0.1236], ["O", 0.1382, 0.9166, 0.4797], ["Al", 0.4407, 0.9133, 0.7412], ["O", 0.527, 0.9006, 0.6126], ["O", 0.1229, 0.4033, 0.5857], ["O", 0.6565, 0.3602, 0.5445], ["O", 0.3135, 0.3171, 0.6417], ["O", 0.6948, 0.1337, 0.4874], ["O", 0.5634, 0.0918, 0.7168], ["O", 0.7093, 0.8096, 0.2895], ["O", 0.0974, 0.5176, 0.6796], ["Hf", 0.4732, 0.7123, 0.5829], ["O", 0.1673, 0.4688, 0.4623], ["Al", 0.168, 0.1967, 0.6766], ["O", 0.8311, 0.4863, 0.408], ["Hf", 0.3427, 0.9153, 0.6106], ["O", 0.3475, 0.5401, 0.5421], ["O", 0.0712, 0.3931, 0.8095], ["O", 0.2718, 0.7314, 0.2372], ["O", 0.5332, 0.4559, 0.5974], ["Al", 0.3948, 0.6631, 0.8142], ["O", 0.139, 0.6115, 0.3833], ["O", 0.6302, 0.5482, 0.3662], ["O", 0.5771, 0.8855, 0.7229], ["Hf", 0.3328, 0.1296, 0.4743], ["Hf", 0.956, 0.5692, 0.6552], ["O", 0.3688, 0.9949, 0.428], ["O", 0.3797, 0.8071, 0.8038], ["Hf", 0.7011, 0.2911, 0.7404], ["Hf", 0.984, 0.4717, 0.4335], ["O", 0.7487, 0.6969, 0.79], ["Hf", 0.9264, 0.202, 0.7792], ["O", 0.8427, 0.979, 0.4934], ["O", 0.3078, 0.5686, 0.7539], ["O", 0.6523, 0.662, 0.687], ["O", 0.8301, 0.6278, 0.5844], ["O", 0.877, 0.5871, 0.8405], ["O", 0.8727, 0.7583, 0.4812], ["O", 0.3008, 0.9615, 0.888], ["O", 0.6394, 0.5582, 0.4783], ["O", 0.5711, 0.7426, 0.8171], ["O", 0.5358, 0.921, 0.2986], ["O", 0.9296, 0.7269, 0.6799], ["Hf", 0.403, 0.1692, 0.7318], ["O", 0.5123, 0.6644, 0.4249], ["Hf", 0.4806, 0.4404, 0.42], ["O", 0.0667, 0.1654, 0.6184], ["O", 0.9435, 0.9099, 0.5765], ["Hf", 0.6808, 0.7688, 0.484], ["O", 0.9288, 0.9141, 0.7411], ["Hf", 0.8009, 0.6371, 0.4069], ["O", 0.0025, 0.796, 0.3859], ["O", 0.0546, 0.6269, 0.5846], ["Al", 0.9508, 0.0701, 0.5614], ["O", 0.3363, 0.9847, 0.7669], ["O", 0.4829, 0.2736, 0.4312], ["O", 0.3403, 0.5112, 0.8515], ["O", 0.3822, 0.3615, 0.7466], ["Hf", 0.8098, 0.7811, 0.6331], ["Hf", 0.1606, 0.561, 0.5376], ["O", 0.9492, 0.2854, 0.4137], ["O", 0.076, 0.1952, 0.5125], ["O", 0.2589, 0.8539, 0.3316], ["Al", 0.3601, 0.7969, 0.2965], ["O", 0.3207, 0.8022, 0.6861], ["O", 0.1852, 0.1149, 0.4226], ["Hf", 0.4968, 0.9586, 0.4754], ["Hf", 0.5003, 0.2504, 0.6037], ["O", 0.1658, 0.8832, 0.5917], ["Hf", 0.1919, 0.809, 0.4187], ["O", 0.0863, 0.6895, 0.7676], ["Hf", 0.2561, 0.3314, 0.559], ["O", 0.0917, 0.175, 0.8109], ["Hf", 0.8135, 0.0933, 0.4357], ["O", 0.3428, 0.7693, 0.4466], ["O", 0.5624, 0.3351, 0.6829], ["O", 0.801, 0.0165, 0.7967], ["O", 0.0746, 0.8928, 0.8138], ["O", 0.3377, 0.1993, 0.5529], ["O", 0.3743, 0.0868, 0.6524], ["O", 0.5535, 0.2642, 0.7866], ["O", 0.6245, 0.1662, 0.6113], ["O", 0.3943, 0.5986, 0.6532], ["Al", 0.2754, 0.6275, 0.6919], ["O", 0.8469, 0.1468, 0.5903], ["Hf", 0.0191, 0.7683, 0.5423], ["O", 0.7705, 0.8186, 0.4036], ["Hf", 0.6736, 0.0335, 0.6593], ["Hf", 0.9844, 0.5092, 0.8048], ["Hf", 0.9237, 0.7345, 0.7655], ["O", 0.4222, 0.0258, 0.5341], ["O", 0.8653, 0.3806, 0.6259], ["O", 0.3093, 0.7385, 0.5673], ["Hf", 0.9931, 0.3045, 0.6464], ["O", 0.0898, 0.2754, 0.7146], ["Hf", 0.2426, 0.382, 0.7937], ["O", 0.0787, 0.6653, 0.4806], ["Hf", 0.6066, 0.8017, 0.3544], ["Al", 0.0733, 0.0275, 0.7792], ["O", 0.2983, 0.4153, 0.3836], ["Hf", 0.2244, 0.8426, 0.8245], ["Hf", 0.139, 0.2688, 0.4319], ["O", 0.8224, 0.3001, 0.8035], ["O", 0.1954, 0.1011, 0.7255], ["O", 0.1388, 0.6429, 0.8628], ["O", 0.8327, 0.2042, 0.7057], ["Hf", 0.7206, 0.8449, 0.753], ["Hf", 0.7706, 0.2709, 0.5525], ["O", 0.8561, 0.4915, 0.7336], ["O", 0.5587, 0.8354, 0.5101], ["O", 0.6588, 0.7135, 0.5672], ["Al", 0.6707, 0.526, 0.5501], ["O", 0.3197, 0.3396, 0.4789], ["O", 0.9695, 0.0873, 0.3976], ["O", 0.6357, 0.9642, 0.4023], ["Hf", 0.4858, 0.4812, 0.6787], ["O", 0.7769, 0.9283, 0.6631], ["O", 0.4015, 0.6887, 0.3334], ["O", 0.939, 0.4109, 0.5131], ["Hf", 0.9928, 0.9384, 0.4332], ["Hf", 0.3085, 0.5982, 0.4057], ["H", 0.6985, 0.836, 0.2531], ["H", 0.5662, 0.0137, 0.3076], ["H", 0.1778, 0.8222, 0.3098], ["H", 0.2701, 0.6575, 0.2178], ["H", 0.3817, 0.0418, 0.8988], ["H", 0.1522, 0.6138, 0.8984], ["H", 0.7808, 0.5473, 0.8447], ["H", 0.6079, 0.6858, 0.8285]]}, "structure_after_r2scan": {"lattice_angstrom": [[11.424, 0.0, 0.0], [-5.712, 9.894, 0.0], [0.0, 0.0, 24.262]], "sites_fractional": [["W", 0.2448, 0.7452, 0.0518], ["Se", 0.9108, 0.4105, 0.9819], ["Se", 0.9103, 0.4104, 0.1198], ["W", 0.4109, 0.0768, 0.0515], ["Se", 0.078, 0.7453, 0.9829], ["Se", 0.0773, 0.7439, 0.1205], ["W", 0.2443, 0.2448, 0.0518], ["Se", 0.9114, 0.9107, 0.9824], ["Se", 0.9105, 0.9104, 0.1202], ["W", 0.4125, 0.577, 0.0512], ["Se", 0.0779, 0.2437, 0.9821], ["Se", 0.077, 0.244, 0.1203], ["W", 0.5785, 0.9099, 0.0519], ["Se", 0.2449, 0.5777, 0.9833], ["Se", 0.2443, 0.5761, 0.1192], ["W", 0.5772, 0.4097, 0.0511], ["Se", 0.2441, 0.0788, 0.9832], ["Se", 0.2446, 0.0777, 0.1205], ["W", 0.7443, 0.7438, 0.0512], ["Se", 0.4108, 0.41, 0.9823], ["Se", 0.4119, 0.4108, 0.1204], ["W", 0.9114, 0.0774, 0.0513], ["Se", 0.5778, 0.7438, 0.9822], ["Se", 0.5781, 0.7431, 0.1206], ["W", 0.744, 0.2437, 0.0509], ["Se", 0.4132, 0.9102, 0.9835], ["Se", 0.412, 0.9113, 0.1206], ["W", 0.9113, 0.5774, 0.0511], ["Se", 0.5764, 0.2426, 0.982], ["Se", 0.5778, 0.2437, 0.12], ["W", 0.0777, 0.9111, 0.0517], ["Se", 0.7439, 0.5768, 0.9823], ["Se", 0.7444, 0.5768, 0.1198], ["W", 0.0763, 0.4093, 0.0511], ["Se", 0.7441, 0.0763, 0.9824], ["Se", 0.7451, 0.078, 0.1202], ["O", 0.1172, 0.8986, 0.4812], ["Al", 0.4177, 0.8898, 0.7416], ["O", 0.5051, 0.8799, 0.6143], ["O", 0.1011, 0.3821, 0.5868], ["O", 0.6353, 0.3417, 0.546], ["O", 0.2916, 0.2943, 0.6435], ["O", 0.6726, 0.1136, 0.4893], ["O", 0.5404, 0.0683, 0.7176], ["O", 0.694, 0.7867, 0.2927], ["O", 0.0774, 0.4933, 0.6818], ["Hf", 0.4506, 0.6919, 0.5845], ["O", 0.1463, 0.4515, 0.4634], ["Al", 0.1455, 0.1734, 0.6777], ["O", 0.808, 0.4666, 0.41], ["Hf", 0.3194, 0.8938, 0.6114], ["O", 0.3254, 0.5195, 0.5436], ["O", 0.0502, 0.3724, 0.809], ["O", 0.2621, 0.7378, 0.2358], ["O", 0.5112, 0.4354, 0.5996], ["Al", 0.373, 0.6404, 0.8154], ["O", 0.1154, 0.5921, 0.3845], ["O", 0.6077, 0.5306, 0.3677], ["O", 0.5548, 0.8632, 0.7239], ["Hf", 0.3108, 0.111, 0.4751], ["Hf", 0.9383, 0.5475, 0.6585], ["O", 0.3481, 0.9767, 0.43], ["O", 0.3562, 0.7826, 0.8034], ["Hf", 0.6767, 0.2668, 0.7429], ["Hf", 0.9618, 0.4532, 0.4351], ["O", 0.7236, 0.6716, 0.7906], ["Hf", 0.9039, 0.1802, 0.7805], ["O", 0.82, 0.9595, 0.495], ["O", 0.2905, 0.5447, 0.7546], ["O", 0.6284, 0.6419, 0.6878], ["O", 0.8077, 0.6086, 0.5842], ["O", 0.8584, 0.5705, 0.8418], ["O", 0.8518, 0.7389, 0.4823], ["O", 0.2882, 0.9461, 0.8851], ["O", 0.6172, 0.5387, 0.4797], ["O", 0.5491, 0.7208, 0.8186], ["O", 0.524, 0.9037, 0.3009], ["O", 0.9038, 0.7016, 0.6808], ["Hf", 0.379, 0.1456, 0.7325], ["O", 0.4885, 0.6442, 0.4265], ["Hf", 0.4584, 0.4226, 0.4216], ["O", 0.0456, 0.1442, 0.6192], ["O", 0.9203, 0.8892, 0.5775], ["Hf", 0.6579, 0.7496, 0.4855], ["O", 0.9049, 0.8899, 0.7419], ["Hf", 0.7793, 0.6184, 0.4083], ["O", 0.9818, 0.7777, 0.3876], ["O", 0.0331, 0.6061, 0.5869], ["Al", 0.9284, 0.0493, 0.5624], ["O", 0.3119, 0.9594, 0.7664], ["O", 0.4612, 0.2558, 0.4325], ["O", 0.3162, 0.4898, 0.8535], ["O", 0.3589, 0.3368, 0.7481], ["Hf", 0.7879, 0.7596, 0.6343], ["Hf", 0.1384, 0.5401, 0.5392], ["O", 0.928, 0.2674, 0.4156], ["O", 0.054, 0.1751, 0.5137], ["O", 0.2429, 0.8374, 0.3339], ["Al", 0.3469, 0.7872, 0.2964], ["O", 0.2981, 0.7781, 0.6868], ["O", 0.1636, 0.097, 0.4238], ["Hf", 0.4758, 0.9389, 0.4767], ["Hf", 0.4797, 0.2306, 0.6053], ["O", 0.1431, 0.8626, 0.593], ["Hf", 0.1705, 0.7904, 0.4199], ["O", 0.0603, 0.6636, 0.7664], ["Hf", 0.2351, 0.3115, 0.5607], ["O", 0.0687, 0.1515, 0.8119], ["Hf", 0.7917, 0.0749, 0.4376], ["O", 0.32, 0.7497, 0.448], ["O", 0.5403, 0.313, 0.685], ["O", 0.7789, 0.9945, 0.7976], ["O", 0.0519, 0.8693, 0.8145], ["O", 0.3182, 0.1804, 0.5538], ["O", 0.3533, 0.0659, 0.6531], ["O", 0.5271, 0.2344, 0.7891], ["O", 0.6055, 0.148, 0.6133], ["O", 0.3708, 0.5751, 0.6538], ["Al", 0.2548, 0.6042, 0.6935], ["O", 0.8259, 0.1265, 0.5911], ["Hf", 0.9966, 0.7469, 0.5436], ["O", 0.7481, 0.798, 0.4059], ["Hf", 0.6522, 0.0125, 0.6605], ["Hf", 0.9606, 0.4861, 0.8069], ["Hf", 0.8994, 0.7102, 0.7667], ["O", 0.4018, 0.0042, 0.5365], ["O", 0.8461, 0.361, 0.6273], ["O", 0.2874, 0.7178, 0.5685], ["Hf", 0.9721, 0.2826, 0.6478], ["O", 0.0674, 0.2516, 0.7157], ["Hf", 0.2204, 0.3587, 0.796], ["O", 0.057, 0.6462, 0.4823], ["Hf", 0.5861, 0.7803, 0.3554], ["Al", 0.0492, 0.0035, 0.7802], ["O", 0.2758, 0.3963, 0.3851], ["Hf", 0.2011, 0.8189, 0.8243], ["Hf", 0.1166, 0.2505, 0.4332], ["O", 0.7999, 0.2774, 0.8056], ["O", 0.1709, 0.0763, 0.7265], ["O", 0.1188, 0.6212, 0.8623], ["O", 0.8106, 0.1833, 0.7071], ["Hf", 0.6972, 0.8225, 0.7543], ["Hf", 0.7492, 0.2526, 0.5542], ["O", 0.8322, 0.4665, 0.7353], ["O", 0.5353, 0.8146, 0.512], ["O", 0.6352, 0.6909, 0.5683], ["Al", 0.6472, 0.5071, 0.5517], ["O", 0.2971, 0.3208, 0.4805], ["O", 0.9469, 0.0679, 0.3997], ["O", 0.6149, 0.9417, 0.405], ["Hf", 0.4627, 0.4595, 0.681], ["O", 0.7554, 0.9074, 0.664], ["O", 0.3807, 0.6736, 0.3341], ["O", 0.9179, 0.3919, 0.5146], ["Hf", 0.9716, 0.9198, 0.435], ["Hf", 0.286, 0.5803, 0.4057], ["H", 0.6949, 0.8126, 0.2551], ["H", 0.566, 0.0001, 0.3028], ["H", 0.1658, 0.8142, 0.3104], ["H", 0.2644, 0.675, 0.2102], ["H", 0.3717, 0.0293, 0.8796], ["H", 0.1456, 0.5936, 0.8955], ["H", 0.7662, 0.5397, 0.8521], ["H", 0.5864, 0.6649, 0.8307]]}, "definitions": "The barrier for holes is the channel's valence edge less the insulator's, and that for electrons is the insulator's conduction edge less the channel's. By our own rule, the glass's valence edge passes over one filled level for every 20 anions, which in oxides usually puts it 0.2 to 0.7 eV under the highest, and with nitrogen can put it further. Its conduction edge passes over up to as many empty levels that are spread over fewer than ten atoms.", "run_times": ["r²SCAN and HSE06 on the channel in our DFT code, 2 runs (3 to 12 atoms): 24 to 45 s each on 16 vCPUs (AMD EPYC, Intel Xeon).", "melt, quench and vibrations of the glass with PET-MAD, 6 runs (116 atoms): 1,861 to 2,797 s each on 4 vCPUs (AMD EPYC).", "r²SCAN relaxation of the glass in our DFT code, 6 runs (116 atoms): 190 to 754 s each on 16 vCPUs (AMD EPYC, Intel Xeon).", "levels of the glass in our DFT code, once with HSE06 and twice with dielectric-dependent PBE0, 6 runs (116 atoms): 586 to 992 s each on 16 vCPUs (AMD EPYC, Intel Xeon).", "melt and quench of the film with PET-MAD, 16 runs (128 atoms): 2,129 to 2,770 s each on 4 vCPUs (AMD EPYC).", "relaxation of the sheet on the film with PET-MAD and D3, 16 runs (164 atoms): 267 to 908 s each on 4 vCPUs (AMD EPYC, Intel Xeon).", "r²SCAN+rVV10 relaxation of the stack in our DFT code, 16 runs (164 atoms): 98 to 241 s each on 16 vCPUs (AMD EPYC, Intel Xeon)."]}